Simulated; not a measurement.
{"formula": "Ag7Zn4Al", "space_group": "C2/m", "property": "plasma frequency and Fermi velocity", "method": {"name": "r²SCAN", "program": "The DFT code and BoltzTraP2 26.3.1", "known_error": "In our tests on 28 metals, its plasma frequencies missed the measured ones by 13% in the median and were mostly too high, most of all in the magnets Fe and FeSn, at 1.7 and 2.6 times the measured."}, "notes": ["BoltzTraP2 interpolated the bands from 13553 irreducible k-points. The sums over the Fermi surface are at 300 K, without spin–orbit coupling. The plasma frequency is Drude's, unscreened. All electrons are taken to have one mean free path λ, which isn't calculated. Correlations that make electrons heavier are left out."], "structure": {"cell": {"a": 8.356, "b": 4.182, "c": 11.106, "beta": 99.74}, "sites": [["Ag", "2a", 0, 0, 0], ["Ag", "4i", 0.0046, 0, 0.2592], ["Ag", "4i", 0.3283, 0, 0.5808], ["Ag", "4i", 0.3279, 0, 0.8435], ["Zn", "4i", 0.3373, 0, 0.3307], ["Zn", "4i", 0.3395, 0, 0.0896], ["Al", "2c", 0, 0, 0.5]], "relaxed_in": "r²SCAN", "starting_structure": "a calculated one from the Alexandria database"}, "values": {"plasma_frequency_eV": 8.28, "rms_fermi_velocity_1e5_m_per_s": 13.0, "resistivity_times_mean_free_path_1e-16_ohm_m2": 9.53, "lowest_plasma_frequency_eV": 7.81, "highest_plasma_frequency_eV": 8.59, "resistivity_times_mean_free_path_along_best_axis_1e-16_ohm_m2": 8.96, "resistivity_times_mean_free_path_along_worst_axis_1e-16_ohm_m2": 10.6}, "ground_state": {"method": "r²SCAN", "program": "dft", "energy_above_hull_meV_per_atom": 30, "magnetic_order": "none"}, "notes_on_the_results": {"notes": ["The plasma frequency is 8.59 eV at 5° from a, 8.42 along b and 7.81 at 5° from the normal to the ab plane, with a root mean square of 8.28. On their own k-mesh, these sums have 0.25 states per eV and atom at the Fermi level.", "The resistivity times λ is 8.96 × 10⁻¹⁶ Ω m² along a, 9.18 along b and 10.6 normal to the ab plane, with a harmonic mean of 9.53."]}, "run_times": {"this_property": ["r²SCAN single point with band energies, 38 runs (12 atoms, 240 k-points): from 11 s (bands at 124 k-points) to 34 s (bands at 753 k-points) on 16 vCPUs (AMD EPYC), summing to 16 min.", "BoltzTraP2, band interpolation and Boltzmann transport, 4 runs (12 atoms, 8 bands): from 12 s (313 irreducible k-points) to 38 s (2,225 irreducible k-points) on 4 vCPUs (AMD EPYC), summing to 81 s.", "BoltzTraP2, band interpolation and Boltzmann transport, 2 runs (12 atoms, 8 bands): 1.9 min (6,449 irreducible k-points) and 11 min (13,553 irreducible k-points) on 32 vCPUs.", "Together these used 11 vCPU-hours."]}}